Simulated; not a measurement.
{"formula": "Sc4C2Bi", "space_group": "R-3m", "property": "electric field gradients and quadrupole couplings", "method": {"name": "r²SCAN", "program": "dft", "known_error": "In our tests on 74 crystals, none a known magnet or with a U, 83 quadrupole couplings lay typically 10% from the measured ones, but small ones can be far off, and in four salts with nearly degenerate d orbitals Fe's Mössbauer splittings were mostly 1.6 to 3 times too large."}, "notes": ["The gradients are for atoms at rest. Vzz is the tensor's principal value of largest size. A coupling is the size of eQVzz/h, for the isotope's tabulated quadrupole moment Q (Stone, IAEA, INDC(NDS)-0833, 2021, and for Bi arXiv:2503.19488). A site's number counts its element's sites in the structure's order. The gradients are calculated with harder PAW data than usual, which can change the gradients at elements other than Bi by about a tenth.", "Spin–orbit coupling is left out, which can move the gradients at and beside Bi. In our tests it moved some heavy elements' by next to nothing, and Bi's in Bi₂Se₃ by over half.", "The gradients are those of the magnetic state, whose order, uneven filling of the orbitals or slight distortion can give a site a gradient or an asymmetry that the structure's symmetry forbids. Where it makes a site's atoms differ, the largest is given. An NQR line leaves out the hyperfine field of that order, which would split it."], "caution": "Some of these results are doubtful; see the notes after them.", "values": {"sites": {"Sc1": {"Vzz_1e21_V_per_m2": -0.25, "asymmetry": 0.0, "isotope": "45Sc", "quadrupole_coupling_size_MHz": 1.35, "highest_NQR_line_MHz": 0.29}, "Sc2": {"Vzz_1e21_V_per_m2": 2.01, "asymmetry": 0.0, "isotope": "45Sc", "quadrupole_coupling_size_MHz": 10.7, "highest_NQR_line_MHz": 2.3}, "C": {"Vzz_1e21_V_per_m2": 0.59, "asymmetry": 0.0}, "Bi": {"Vzz_1e21_V_per_m2": -80.4, "asymmetry": 0.0, "Vzz_axis": "along c", "isotope": "209Bi", "quadrupole_coupling_size_MHz": 820, "highest_NQR_line_MHz": 137}}}, "structure": {"cell": {"a": 3.4, "c": 38.888}, "sites": [["Sc", "6c", 0, 0, 0.1269], ["Sc", "6c", 0, 0, 0.2682], ["C", "6c", 0, 0, 0.428], ["Bi", "3a", 0, 0, 0]], "relaxed_in": "r²SCAN", "starting_structure": "a calculated one from the Alexandria database"}, "ground_state": {"method": "r²SCAN", "program": "dft", "energy_above_hull_meV_per_atom": 61, "magnetic_order": "antiferromagnetic"}, "notes_on_the_results": {"notes": ["By Löwdin's projections, Bi's p orbital along the axis of Vzz holds 1.47 electrons, and the two across it 1.07 each on average. These counts move charge from anions to cations, so they compare only between sites with like neighbours, and to about 0.03 electron. In our tests such counts followed large changes of a gradient, but not always those of about 10%.", "At Sc1, Sc2 and C, a coarser mesh of k-points may change the gradient by up to a quarter, or by 0.04 × 10²¹ V/m² where it is small.", "The remaining notes are on the crystal's structure and ground state.", "Only some starts reach its moments, and DFT often gives such a metal moments that the real one lacks, so this one's may not be real."]}, "run_times": {"this_property": ["r²SCAN single point with electric field gradients, 2 runs (7 atoms, spin-polarised, 800 eV cutoff): 72 s (1,600 k-points) and 2.6 min (3,125 k-points) on 16 vCPUs (AMD EPYC).", "r²SCAN single point (7 atoms, 675 k-points, spin-polarised): 68 s on 4 vCPUs (Intel Xeon).", "Together these used 66 vCPU-minutes."]}}